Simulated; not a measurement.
{"formula": "NbFe2Pd", "space_group": "P4/mmm", "property": "magnetocrystalline anisotropy and orbital moments", "method": {"name": "r²SCAN with spin–orbit coupling, in the projected form, by second variation, summed by tetrahedra, without the spins' canting", "program": "dft", "known_error": "On 20 ferromagnetic metals in our tests, given their measured structures and orders, it had the measured easy direction for 16 and the anisotropy constant within a factor of two for 10, but another order can reverse its sign. r²SCAN has no unique form for spins that can tilt. On 60 random magnets with small cells, in the DFT code but with smearing, older PAW data and coarser k-meshes, the spin–orbit part in its multicollinear form, which we trust less, differed from the projected form's by a median of 21%, and had the other sign for 6."}, "notes": ["The anisotropy field is 2K/M, the magnetic hardness is √(K/μ₀M²), and the bound on the energy product is for a coercivity as large as that field.", "The anisotropy is for 0 K, and includes the dipolar energy. We haven't tested the orbital moments against measurements.", "The remaining notes are on the crystal's structure and ground state.", "r²SCAN puts the magnetic metals Cr, Fe and Co too low in energy beside many of their compounds, so one that has been made can seem unstable, most of all where that element is among its competing phases.", "r²SCAN can give a metal moments that are too large, or that the real one lacks, and can choose the wrong order."], "values": {"anisotropy_constant_MJ_per_m3": 2.0, "anisotropy_energy_meV_per_magnetic_atom": 0.34, "easy_axis": "c", "direction_is_clear_of_the_k_point_error": true, "anisotropy_field_T": 8.3, "magnetic_hardness_parameter": 2.63, "bound_on_the_energy_product_kJ_per_m3": 72, "spin_magnetisation_T": 0.6, "orbital_moments_μB": {"spins along c": {"Nb": -0.019, "Fe": 0.055, "Pd": 0.006}, "spins along a": {"Nb": -0.02, "Fe": 0.048, "Pd": 0.002}}}, "structure": {"cell": {"a": 3.851, "c": 3.726}, "sites": [["Nb", "1a", 0, 0, 0], ["Fe", "2e", 0, 0.5, 0.5], ["Pd", "1c", 0.5, 0.5, 0]], "relaxed_in": "r²SCAN", "starting_structure": "a calculated one from the Alexandria database"}, "ground_state": {"method": "r²SCAN", "program": "dft", "energy_above_hull_meV_per_atom": 181, "magnetic_order": "ferrimagnetic"}, "notes_on_the_results": {"notes": ["Spin–orbit coupling is added to the collinear state by second variation. In r²SCAN the spin moments within atomic spheres are Nb −0.95, Fe 2.28, Pd −0.10 μB. The magnetic atoms are taken to be those of Fe.", "The easy axis is c. Spins at right angles to it, along a, cost 0.344 meV per magnetic atom more, so K = 2.00 MJ/m³, to within about 0.05 from the k-points and how they are summed.", "In meV per magnetic atom, the energy along a less that along c is made of +0.385 from spin–orbit coupling in second variation with smearing, +0.004 from removing the smearing and −0.045 from the dipolar fields between the atoms (without a sample's shape). Half the change in each element's spin–orbit energy is Nb +0.174, Fe +0.160, Pd +0.040. That splits what two elements cause together equally between them, and would add up to the first part if second order were exact.", "Orbital moments are means over a site's atoms, projected on orthogonalised (Löwdin) atomic orbitals, in second variation, and positive where parallel to the atom's spin.", "The dipolar part is summed over the spin density of the run without spin–orbit coupling. It leaves out each atom's field on itself, taking an atom to be all the points that lie nearest to it.", "In its projected form, r²SCAN sees the spin density only along the direction that is being tested, so a tilt of the spins away from that direction has no exchange field. Symmetry lets the spins cant when they lie along some of these directions. The projected form leaves out the energy of that canting, which can exceed the whole anisotropy, and reverse its sign.", "The finest k-mesh has 5,488 points. The directions' energies are summed on it by tetrahedra, which have no smearing but converge more slowly with the k-mesh. The density, the spin and orbital moments and the elements' shares have a Gaussian smearing of 0.1 eV. The PAW data and the cutoff, of 561 eV, are the defaults of the DFT code."]}, "run_times": {"this_property": ["r²SCAN single point (4 atoms, 686 k-points, spin-polarised): 14 s on 4 vCPUs (Intel Xeon).", "NumPy and SciPy, dipolar sum over the spin density: 2 s on 4 vCPUs (Intel Xeon).", "r²SCAN single point with force-theorem magnetic anisotropy, continued from the converged state (4 atoms, 686 k-points, 5,488-point k-mesh for the non-self-consistent bands, spin-polarised): 71 s on 4 vCPUs (Intel Xeon).", "Together these used 5.8 vCPU-minutes."]}}